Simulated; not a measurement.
{"stack_from_the_bottom_up": "Ir(111) | one sheet of graphene | Ir(111)", "subject": "The electrical resistance and the adhesion of a thin crystalline layer between two conductors, as at the floor of a via in a chip's wiring.", "series": ["Conductors on both sides of one sheet of graphene (what changes is the conductor, and with it the match of the lattices)", "Liners between two crystals of Ir(111) (what changes is the liner, which is one sheet, a film of about 1 nm, or a few such films)"], "method": {"structure": "Plane-wave PAW r²SCAN+rVV10 in our DFT code, at 0 K, with a smooth cutoff centred on 570 eV and no spin–orbit coupling. The slab has 162 atoms and 83 Å², with vacuum beyond it and a dipole correction. Its crystals share one plane lattice, at which each bulk was relaxed along the normal. Each lead's outer planes keep that bulk's spacing, and the upper ones move as one block. The rest was relaxed with 12 k-points in the plane and 0.2 eV of Gaussian smearing, without spin.", "search": "The learned potentials PET-MAD-XS and PET-MAD proposed forms, in 1,350 relaxations and short anneals. Those varied each crystal's translation and twin, and the number of each lead's atoms at its face (by whole formula units), which come from or go to its bulk. The first, independent searches ended 0.02 and 0.06 J/m² over PET-MAD's lowest, and others went on from their forms, so a lower one may well exist. r²SCAN+rVV10 relaxed 6 forms, and the lowest that kept both leads' crystals whole is given, whose start PET-MAD had put 0.06 J/m² over its own. The faces, their terminations and orientation, and the repeat were chosen, and not searched. The interfaces were kept sharp, so mixing and reaction weren't tried.", "resistance": "Landauer transmission at zero bias between two semi-infinite perfect crystals, from plane-wave PAW DFT in our DFT code, in r²SCAN, PBEsol, LAK (the meta-GGA of Lebeda, Aschebrock and Kümmel) and PBEsol+SOC (with spin–orbit coupling), all on one structure. The junction's potential comes from a slab of 292 atoms, with about 15 Å or more of each crystal, k-points that span 38 Å or more, a Gaussian smearing of 0.1 eV and no search for lower electronic states. Each crystal's potential comes from a bulk run of its own. The plane waves fade out smoothly around 570 eV in r²SCAN, 390 eV in PBEsol, 570 eV in LAK and 390 eV in PBEsol+SOC. The conductance per area, G, is averaged over the electrons' energies at 300 K, with the atoms at rest, and is summed over 74 inequivalent k-points in r²SCAN, on a fixed mesh of 12×12. With G₁ and G₂ the perfect crystals' ballistic conductances, the specific resistance is 1/G − (1/G₁ + 1/G₂)/2, a formula that takes the arriving electrons' directions to be randomised. 1 fΩ m² is 10⁻¹⁵ Ω m².", "adhesion": "The work of adhesion parts two materials. A bare lead is left with a perfect, pure face, for which any atoms come from or go to its bulk, and a film stays on its other side. The stack has the same layers from both ends, so only its upper side was parted. Each half keeps the stack's plane lattice, and was shaken and relaxed by r²SCAN+rVV10, with no search for reconstructions. The energies are single points with 22 k-points and 0.15 eV of smearing, extrapolated to none, each with a search for lower electronic states, which tries other magnetic orders in r²SCAN+rVV10 only. rev-vdW-DF2 and vdW-DF-cx use r²SCAN+rVV10's structures, scaled evenly to their own mean volume of the two leads."}, "checks_and_errors": {"resistance": "This method missed its lab check. On sharp joins of 27 pairs of elemental metals, the main method differed from the resistances measured in cold, mostly sputtered multilayers by a factor of 1.8 on average, with 16 too high, and several off by over threefold. A magnet counted by a quarter of the sum of its two spins' resistances. Without the 4 pairs that mix most in those samples the mean factor was 1.6. Where two pairs' measurements differ by over 75%, it ordered them rightly 83% of the time. Through a layer of h-BN it was many orders of magnitude under the one measurement, whose transferred sheet may not have been in clean contact. We found no usable measurement for a conducting liner, a residue or a compound's join. As a second code, SIESTA with TBtrans repeated 88 of our smaller junctions in PBEsol, on the same structures and by the same formula. Of those, 53 had a liner or residue, and 81 were drawn at random. It gave no result on 2 more. It hadn't finished 2 more. Our DFT code's whole resistance differed from SIESTA's by a median 1.9%, and by at most 17%.", "adhesion": "Works of adhesion missed our lab check, on 12 similar pairs, nearly all with Cu. Clean cells at 0 K differed from the measurements, most of which were made hot, by 99% of their size on average (10 too high).", "our_tests_of_these_stacks": "In 12 stacks, longer leads with refined k-points moved the resistance by under 4%, but by 9% through graphene. In eight, denser k-points moved the work by under 1%. Relaxing 4 Å more of each lead moved the work by up to 3%, and the resistance by up to 4% in six joins and by 5, 9 and 21% through three crystalline films. In 11 such stacks drawn at random, a search of twice the effort from another seed found a form over 0.01 J/m² lower once, by 0.08 J/m². The match matters more: Mo(001) | TiN(001) | Mo(001) had about three times the resistance and twice the adhesion with Mo[100] along TiN[110], atom for atom, as with their cube axes aligned, at 8:9 cells.", "limits": "The film has no vacancies or grain boundaries, and its atoms are at rest, so it lacks a real film's own resistivity, and its resistance needn't rise with its thickness. A real liner is often amorphous, off its formula or oxidised. A small repeat has no widely spaced misfit dislocations, and fixes the crystals' orientation and strain."}, "layers_in_r²SCAN+rVV10": {"lower Ir": {"crystal": "fcc", "surface_cells": 13, "principal_strains_in_the_plane_percent": [0.2, 0.2], "strain_along_the_normal_percent": -0.1}, "graphene": {"crystal": "graphene", "surface_cells": 16, "principal_strains_in_the_plane_percent": [-0.2, -0.2], "height_from_its_lowest_atom_to_its_highest_A": 1.05, "mean_and_largest_distance_of_an_atom_from_its_crystal's_site_A": [0.32, 0.52], "least_angle_between_its_closest_rows_(zigzag_in_the_sheet)_and_those_of_the_crystal_below_deg": 14}, "upper Ir": {"crystal": "fcc", "surface_cells": 13, "principal_strains_in_the_plane_percent": [0.2, 0.2], "strain_along_the_normal_percent": -0.1, "least_angle_between_its_closest_rows_(zigzag_in_the_sheet)_and_those_of_the_crystal_below_deg": 14, "orientation": "the lower lead's"}, "atoms_added_to_the_lower_and_the_upper_lead's_perfect_face": [0, 0]}, "resistance": {"by_method": {"r²SCAN": {"specific_resistance_fOhm_m2": 2.28, "conductance_per_fOhm_m2": 0.3557, "perfect_crystal's_ballistic_conductance_per_fOhm_m2": 1.89, "percent_of_channels_reflected": 81.2, "change_in_the_resistance_on_every_other_k_point_percent": 0.3}, "PBEsol": {"specific_resistance_fOhm_m2": 2.07, "conductance_per_fOhm_m2": 0.385, "perfect_crystal's_ballistic_conductance_per_fOhm_m2": 1.91, "percent_of_channels_reflected": 79.9, "change_in_the_resistance_on_every_other_k_point_percent": 0.0}, "LAK": {"specific_resistance_fOhm_m2": 2.6, "conductance_per_fOhm_m2": 0.3191, "perfect_crystal's_ballistic_conductance_per_fOhm_m2": 1.86, "percent_of_channels_reflected": 82.9, "change_in_the_resistance_on_every_other_k_point_percent": 0.2}, "PBEsol+SOC": {"specific_resistance_fOhm_m2": 2.1, "conductance_per_fOhm_m2": 0.3778, "perfect_crystal's_ballistic_conductance_per_fOhm_m2": 1.82, "percent_of_channels_reflected": 79.2, "change_in_the_resistance_on_every_other_k_point_percent": -1.5}}, "range_across_methods_as_percent_of_their_mean": 23.1, "what_it_adds_to_a_via_of_10_by_10_nm_in_r²SCAN_ohm": 22.8}, "adhesion": {"graphene | upper Ir": {"work_of_adhesion_J_m2": {"r²SCAN+rVV10": 1.11, "rev-vdW-DF2": 0.91, "vdW-DF-cx": 1.35}, "work_functions_of_the_parted_faces_in_r²SCAN+rVV10_eV": {"lower half": 4.6, "upper half": 5.65}}}, "with_copper_for_comparison": {"Cu(111) | one sheet of graphene | Cu(111)": {"specific_resistance_fOhm_m2": {"r²SCAN": 21.9, "PBEsol": 17.9, "LAK": 26.0}, "work_of_adhesion_J_m2": {"r²SCAN+rVV10": 0.52, "rev-vdW-DF2": 0.4, "vdW-DF-cx": 0.48}}}, "bonds_and_charges_in_r²SCAN+rVV10": {"lower Ir | graphene": {"spacing_of_the_two_first_layers_A": 2.49, "their_ranges_of_heights_A": [0.25, 1.05], "pairs_of_the_two_materials": {"Ir-C": {"shortest_A": 2.12, "within_2.6_A": {"per_nm2": 19.2, "mean_A": 2.29}}}, "atoms_at_the_interface": {"lower Ir": {"Ir": {"atoms": 13, "mean_bader_charge_e": 0.03}}, "graphene": {"C": {"atoms": 32, "mean_bader_charge_e": -0.05}}}}, "graphene | upper Ir": {"spacing_of_the_two_first_layers_A": 2.49, "their_ranges_of_heights_A": [1.05, 0.25], "pairs_of_the_two_materials": {"C-Ir": {"shortest_A": 2.12, "within_2.6_A": {"per_nm2": 19.2, "mean_A": 2.29}}}, "atoms_at_the_interface": {"graphene": {"C": {"atoms": 32, "mean_bader_charge_e": -0.05}}, "upper Ir": {"Ir": {"atoms": 13, "mean_bader_charge_e": 0.03}}}}, "the leads' deeper relaxed planes": {"lower Ir": {"Ir": {"atoms": 26, "mean_bader_charge_e": 0.01}}, "upper Ir": {"Ir": {"atoms": 26, "mean_bader_charge_e": 0.01}}}, "net_bader_charge_e_per_nm2": {"lower Ir": 0.9, "graphene": -1.8, "upper Ir": 0.9}}, "notes": ["The graphene is buckled or distorted, with its atoms 0.3 Å from its crystal's sites on average, and up to 0.5 Å."], "structure": {"about": "The relaxed slab. Its first 26 atoms and its next 26 are perfect crystal, which the lower and the upper lead continue.", "cell_A": [[9.7968, 0.0, 0.0], [-4.8984, 8.4843, 0.0], [0.0, 0.0, 38.0]], "atoms_A": [["Ir", 5.275, 4.351, 8.711], ["Ir", 4.522, 6.961, 8.711], ["Ir", 8.666, 1.088, 8.711], ["Ir", -1.884, 3.698, 8.711], ["Ir", -2.638, 6.309, 8.711], ["Ir", 1.507, 0.435, 8.711], ["Ir", 0.754, 3.046, 8.711], ["Ir", 0.0, 5.656, 8.711], ["Ir", -0.754, 8.267, 8.711], ["Ir", 3.391, 2.393, 8.711], ["Ir", 2.638, 5.004, 8.711], ["Ir", 1.884, 7.614, 8.711], ["Ir", 6.029, 1.74, 8.711], ["Ir", 4.145, 5.439, 6.5], ["Ir", 3.391, 8.049, 6.5], ["Ir", 7.536, 2.175, 6.5], ["Ir", 6.782, 4.786, 6.5], ["Ir", -3.768, 7.397, 6.5], ["Ir", 0.377, 1.523, 6.5], ["Ir", -0.377, 4.133, 6.5], ["Ir", -1.13, 6.744, 6.5], ["Ir", 3.014, 0.87, 6.5], ["Ir", 2.261, 3.481, 6.5], ["Ir", 1.507, 6.091, 6.5], ["Ir", 5.652, 0.218, 6.5], ["Ir", 4.898, 2.828, 6.5], ["Ir", -0.376, 4.135, 26.912], ["Ir", -1.13, 6.746, 26.912], ["Ir", 3.015, 0.872, 26.912], ["Ir", 2.262, 3.483, 26.912], ["Ir", 1.508, 6.093, 26.912], ["Ir", 5.653, 0.22, 26.912], ["Ir", 4.899, 2.83, 26.912], ["Ir", 4.146, 5.441, 26.912], ["Ir", 3.392, 8.051, 26.912], ["Ir", 7.537, 2.177, 26.912], ["Ir", 6.783, 4.788, 26.912], ["Ir", -3.767, 7.399, 26.912], ["Ir", 0.378, 1.525, 26.912], ["Ir", 0.754, 3.048, 29.123], ["Ir", 0.001, 5.658, 29.123], ["Ir", -0.753, 8.269, 29.123], ["Ir", 3.392, 2.395, 29.123], ["Ir", 2.638, 5.006, 29.123], ["Ir", 1.885, 7.616, 29.123], ["Ir", 6.03, 1.742, 29.123], ["Ir", 5.276, 4.353, 29.123], ["Ir", 4.522, 6.963, 29.123], ["Ir", 8.667, 1.09, 29.123], ["Ir", -1.883, 3.7, 29.123], ["Ir", -2.637, 6.311, 29.123], ["Ir", 1.508, 0.437, 29.123], ["Ir", 8.609, 1.095, 15.317], ["Ir", -1.847, 3.717, 15.23], ["Ir", -2.602, 6.356, 15.315], ["Ir", 1.518, 0.474, 15.418], ["Ir", 0.721, 3.071, 15.229], ["Ir", -0.003, 5.617, 15.229], ["Ir", -0.693, 8.255, 15.372], ["Ir", 3.351, 2.349, 15.372], ["Ir", 2.663, 4.952, 15.317], ["Ir", 1.847, 7.605, 15.419], ["Ir", 6.01, 1.8, 15.373], ["Ir", 5.304, 4.325, 15.418], ["Ir", 4.523, 6.962, 15.167], ["Ir", 7.527, 2.16, 13.122], ["Ir", 6.775, 4.79, 13.11], ["Ir", -3.762, 7.413, 13.092], ["Ir", 0.378, 1.514, 13.112], ["Ir", -0.376, 4.133, 13.083], ["Ir", -1.138, 6.761, 13.12], ["Ir", 3.016, 0.865, 13.153], ["Ir", 2.279, 3.482, 13.121], ["Ir", 1.514, 6.097, 13.111], ["Ir", 5.657, 0.223, 13.153], ["Ir", 4.893, 2.831, 13.153], ["Ir", 4.155, 5.426, 13.092], ["Ir", 3.375, 8.048, 13.093], ["Ir", 6.403, 3.26, 10.904], ["Ir", 5.657, 5.872, 10.903], ["Ir", -0.002, 0.007, 10.902], ["Ir", -0.756, 2.618, 10.9], ["Ir", -1.501, 5.22, 10.899], ["Ir", -2.252, 7.837, 10.906], ["Ir", 1.887, 1.958, 10.905], ["Ir", 1.125, 4.564, 10.899], ["Ir", 0.374, 7.184, 10.905], ["Ir", 4.521, 1.306, 10.913], ["Ir", 3.766, 3.906, 10.906], ["Ir", 3.008, 6.523, 10.903], ["Ir", 7.15, 0.66, 10.907], ["C", 0.849, 1.956, 18.147], ["C", 3.299, 2.047, 17.61], ["C", 5.774, 1.995, 17.611], ["C", 8.184, 1.987, 18.095], ["C", 4.511, 8.405, 17.427], ["C", -2.813, 8.4, 17.505], ["C", -0.406, 8.362, 17.61], ["C", 2.047, 8.376, 17.506], ["C", 3.278, 6.232, 17.428], ["C", 5.776, 6.25, 17.43], ["C", -1.618, 6.278, 18.093], ["C", 0.897, 6.284, 18.146], ["C", 2.101, 4.137, 18.095], ["C", 4.536, 4.112, 17.507], ["C", 6.922, 4.163, 18.147], ["C", -0.376, 4.134, 18.336], ["C", 0.86, 0.625, 17.528], ["C", 3.269, 0.618, 18.013], ["C", 5.744, 0.566, 18.013], ["C", 8.195, 0.657, 17.477], ["C", 4.522, 6.962, 17.288], ["C", -2.776, 6.934, 17.476], ["C", -0.39, 6.985, 18.116], ["C", 2.044, 6.96, 17.529], ["C", 3.248, 4.812, 17.477], ["C", 5.763, 4.818, 17.53], ["C", -1.63, 4.846, 18.193], ["C", 0.867, 4.864, 18.195], ["C", 2.099, 2.721, 18.118], ["C", 4.552, 2.735, 18.013], ["C", 6.959, 2.697, 18.118], ["C", -0.366, 2.692, 18.197], ["Ir", -3.805, 7.379, 20.394], ["Ir", 0.435, 1.518, 20.306], ["Ir", -0.378, 4.135, 20.457], ["Ir", -1.158, 6.772, 20.205], ["Ir", 3.034, 0.813, 20.25], ["Ir", 2.299, 3.492, 20.205], ["Ir", 1.483, 6.145, 20.306], ["Ir", 5.693, 0.263, 20.251], ["Ir", 4.839, 2.842, 20.251], ["Ir", 4.148, 5.48, 20.394], ["Ir", 3.424, 8.026, 20.394], ["Ir", 7.526, 2.138, 20.205], ["Ir", 6.748, 4.741, 20.308], ["Ir", -2.629, 6.307, 22.513], ["Ir", 1.517, 0.453, 22.501], ["Ir", 0.77, 3.049, 22.531], ["Ir", -0.009, 5.671, 22.531], ["Ir", -0.747, 8.266, 22.47], ["Ir", 3.387, 2.39, 22.47], ["Ir", 2.632, 4.999, 22.512], ["Ir", 1.866, 7.615, 22.502], ["Ir", 6.028, 1.748, 22.471], ["Ir", 5.284, 4.336, 22.503], ["Ir", 4.522, 6.964, 22.54], ["Ir", 8.666, 1.098, 22.512], ["Ir", -1.89, 3.684, 22.531], ["Ir", -1.512, 5.225, 24.72], ["Ir", -2.257, 7.836, 24.719], ["Ir", 1.894, 1.953, 24.716], ["Ir", 1.137, 4.574, 24.72], ["Ir", 0.379, 7.191, 24.717], ["Ir", 4.523, 1.306, 24.71], ["Ir", 3.771, 3.913, 24.718], ["Ir", 3.02, 6.533, 24.724], ["Ir", 7.157, 0.654, 24.718], ["Ir", 6.398, 3.26, 24.717], ["Ir", 5.647, 5.877, 24.724], ["Ir", 0.003, -0.005, 24.723], ["Ir", -0.751, 2.605, 24.721]]}, "run_times": ["r²SCAN+rVV10 relaxation of a bulk crystal, in our DFT code, 2 runs (1 to 4 atoms): 9 to 12 s each on 16 vCPUs (AMD EPYC).", "r²SCAN+rVV10 relaxation of the bulk crystals on their common plane lattice, in our DFT code (1 atoms): 94 s on 16 vCPUs (Intel Xeon).", "search for the stack's forms with the learned potentials PET-MAD-XS and PET-MAD, 6 runs (162 atoms): 1,188 to 2,307 s each on 16 vCPUs (AMD EPYC, Intel Xeon).", "r²SCAN+rVV10 relaxation of the stack, in our DFT code, which ended unfinished, 3 runs (162 atoms): 176 to 208 s each on one H200.", "r²SCAN+rVV10 relaxation of the stack, in our DFT code, 6 runs (161 to 162 atoms): 34 to 120 s each on one H200.", "r²SCAN+rVV10 single point of a strained bulk crystal, in our DFT code (1 atoms): 23 s on 16 vCPUs (AMD EPYC).", "r²SCAN+rVV10 single point, in our DFT code, 3 runs (65 to 162 atoms): 45 to 100 s each on one H200.", "r²SCAN+rVV10 relaxation of one of the parted halves, in our DFT code, 2 runs (65 to 97 atoms): 12 to 31 s each on one H200.", "rev-vdW-DF2 relaxation of a bulk crystal, in our DFT code (1 atoms): 8 s on 16 vCPUs (AMD EPYC).", "rev-vdW-DF2 single point, in our DFT code, 3 runs (65 to 162 atoms): 29 to 49 s each on one H200.", "vdW-DF-cx relaxation of a bulk crystal, in our DFT code (1 atoms): 12 s on 16 vCPUs (AMD EPYC).", "vdW-DF-cx single point, in our DFT code, 3 runs (65 to 162 atoms): 26 to 47 s each on one H200.", "r²SCAN transmission in our DFT code (292 atoms): 188 s on one H200.", "PBEsol transmission in our DFT code (292 atoms): 120 s on one H200.", "LAK transmission in our DFT code (292 atoms): 181 s on one H200.", "PBEsol+SOC transmission in our DFT code (292 atoms): 713 s on one H200."]}